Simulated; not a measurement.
{"formula": "Sb2Te3", "space_group": "R-3m", "property": "a dopant's or impurity's charge states, levels and formation energy", "of": {"defect": "interstitial Ni"}, "series": ["Guests between the atoms in Sb2Te3 (R-3m)", "Ni between the atoms in different crystals"], "results": {"r²SCAN+rVV10": {"method": {"name": "r²SCAN+rVV10 supercell at one k-point, searched from several starting structures in PBEsol, corrected for its size, and set against HSE06's band edges, with the energies of the states that are stable or nearly so from a larger supercell of 95 atoms at four k-points", "program": "VASP 6.6.1 for the supercells and the alignment of the band edges, and our DFT code for the host's permittivities, gap in HSE06 and competing phases, with our own scripts for the search, the relaxations and the size correction", "known_error": "As it's run here, against 10 measured levels of interstitials (all in Si or Ge), this method was 0.08 eV off on average, or 7% of the gap (18% at worst), where guessing mid-gap is 27% off. Any that it didn't find in the gap (2) count as at its edge. That passed our mark. For impurities of all sorts it missed our pass mark in Ge, since it lacked over a fifth of the levels and it often mistook the change from one guest to another: 29 levels were 24% of the gap off on average, and mostly too high. The tests of the method as it's run here weren't blind: the calculation, and our rules for which values count, were refined after results on those cases had been seen, though nothing was fitted to them. Formation energies were checked only for 8 interstitial 3d metals in Si, and were 0.43 eV (16%) from measured ones on average, and mostly too low.", "formation_energies": "They are VASP's, all raised by 0.02 eV, which is our DFT code's difference from it on single points at a charge of 0, each with its own elements. That is because VASP's PAW files here are lighter."}, "values": {"host_band_gap_in_HSE06_eV": 0.43, "stable_charges": [0], "further_charges_may_be_stable": true, "transition_levels": [], "formation_energy_with_fermi_level_at_valence_band_top_eV": {"+3": 1.78, "+1": 1.39, "0": 1.25}, "formation_energy_with_fermi_level_in_mid_gap_eV": 1.25, "growth_for_these_energies": {"favours_the_defect": "most", "chemical_potentials_from_elements_at_0_K_eV": {"Ni": -0.5}, "in_equilibrium_with": ["solid NiSb₂ from the Materials Project", "solid Ni₂SbTe₂ from the Materials Project"]}}, "bader_charges": {"method": "Bader's partition of r²SCAN+rVV10's density in our DFT code, on VASP's structures and spins, in units of e. They are usually much smaller than formal charges.", "by_the_cell's_charge": {"0": {"guest": -0.05, "nearest_neighbours": [{"element": "Sb", "count": 3, "mean_charge": 0.56, "in_the_perfect_crystal": 0.59}, {"element": "Te", "count": 4, "mean_charge": -0.35, "in_the_perfect_crystal": -0.38}]}}}, "second_code": {"method": "Our DFT code repeated the stable states in r²SCAN+rVV10 as single points on VASP's structures and spins, with its own PAW files and its own energies of the elements. It then searched each for a lower electronic state, with the spin free and the atoms held. The structures, the band edges, any change in a larger supercell and any hydrogen-like estimate are taken from the first calculation, so those aren't checked.", "formation_energy_from_the_elements_in_mid_gap": {"VASP_eV": 0.73, "dft_eV": 0.75, "difference_as_percent": 2.2}, "search_by_charge": {"0": "It found no state more than 0.05 eV lower."}}}, "HSE06": {"method": {"name": "HSE06 supercell at one k-point, with the atoms relaxed from where r²SCAN+rVV10 left them after a search in PBEsol, and corrected for its size, with r²SCAN+rVV10's changes of energy in a larger supercell of 95 atoms at four k-points", "program": "Our DFT code, after the semilocal runs in VASP 6.6.1, with our own scripts for the search, the relaxations and the size correction", "known_error": "As it's run here, against 9 measured levels of interstitials (all in Si or Ge), this method was 0.13 eV off on average, or 12% of the gap (28% at worst), where guessing mid-gap is 26% off. Any that it didn't find in the gap (2) count as at its edge. That missed our pass mark, since it lacked over a fifth of the levels. It gave no value for 1 more. For impurities of all sorts it missed our pass mark in Ge, since it lacked over a fifth of the levels and it often mistook the change from one guest to another: 30 levels were 24% of the gap off on average, and mostly too high. The tests of the method as it's run here weren't blind: the calculation, and our rules for which values count, were refined after results on those cases had been seen, though nothing was fitted to them."}, "values": {"host_band_gap_eV": 0.47, "stable_charges": [1, 0], "further_charges_may_be_stable": true, "transition_levels": [{"charges": "+1/0", "above_valence_band_eV": 0.39, "below_conduction_band_eV": 0.09}]}}, "DD-RSH-CAM": {"method": {"name": "DD-RSH-CAM supercell at one k-point, with the atoms relaxed from where r²SCAN+rVV10 left them after a search in PBEsol, and also from where the other hybrid did, and corrected for its size, with r²SCAN+rVV10's changes of energy in a larger supercell of 95 atoms at four k-points", "program": "Our DFT code, after the semilocal runs in VASP 6.6.1, with our own scripts for the search, the relaxations and the size correction", "known_error": "As it's run here, against 9 measured levels of interstitials (all in Si or Ge), this method was 0.23 eV off on average, or 20% of the gap (54% at worst), and mostly too high, where guessing mid-gap is 26% off. Any that it didn't find in the gap (2) count as at its edge. That missed our pass mark, since it lacked over a fifth of the levels. It gave no value for 1 more. For impurities of all sorts it missed our pass mark in Ge, since it lacked over a fifth of the levels and it often mistook the change from one guest to another: 30 levels were 23% of the gap off on average, and mostly too high. The tests of the method as it's run here weren't blind: the calculation, and our rules for which values count, were refined after results on those cases had been seen, though nothing was fitted to them."}, "values": {"host_band_gap_eV": 0.28, "stable_charges": null, "transition_levels": [{"charges": "+2/+1", "above_valence_band_eV": null, "below_conduction_band_eV": null}, {"charges": "+1/0", "above_valence_band_eV": null, "below_conduction_band_eV": null}]}}}, "agreement": "The functionals r²SCAN+rVV10 and HSE06 disagree on whether this defect can turn positive (a donor level): in r²SCAN+rVV10 it is stable at a charge of 0; in HSE06 at +1 and 0. A level counts here however deep it is, and needn't dope the crystal. Further charges may be stable in each. The defect has no settled list of charges in DD-RSH-CAM. No level has a value in two of them. Levels that aren't settled in DD-RSH-CAM are left out of this comparison, and may differ more. These results aren't independent: the hybrids start from r²SCAN+rVV10's structures and spins, or from each other's, and try no other charge, and r²SCAN+rVV10 takes HSE06's band edges. At a charge of +2 the two hybrids ended in different structures. Each tried the other's only where its notes say so, and no value of r²SCAN+rVV10's comes from either. At a charge of +2 their spins differ, with a net moment of 2 μB in r²SCAN+rVV10, 0 μB in HSE06 and 2 μB in DD-RSH-CAM.", "formation_energy_from_the_elements_in_mid_gap": {"about": "The guest comes from its element at 0 K, and any atom that it replaces returns to its own, so no compound limits their chemical potentials. The Fermi level is in the middle of HSE06's gap, and each method has its own lowest charge there. The elements have r²SCAN's structures and magnetic orders in each method, but for weak moments and moves worth under 0.05 eV, and any change that r²SCAN found in a larger supercell is added in each. Unless it's noted otherwise, the r²SCAN and rev-vdW-DF2 values are VASP's, shifted by our DFT code's difference from it on single points in r²SCAN. The HSE06 value comes from the same code and supercells as its levels, with no dispersion forces. The rev-vdW-DF2 value comes from single points in VASP on r²SCAN's structures and spins, at each charge within 0.5 eV of the lowest in r²SCAN. HSE06's and rev-vdW-DF2's formation energies haven't been checked against measurements. The charge in mid-gap is 0 in r²SCAN+rVV10, +1 in HSE06, 0 in rev-vdW-DF2. HSE06's value rests on elemental Ni, and a hybrid is poorly suited to a magnetic metal.", "r²SCAN+rVV10": {"program": "VASP, shifted towards our DFT code", "charge": 0, "energy_eV": 0.75}, "HSE06": {"program": "our DFT code", "charge": 1, "energy_eV": 0.44, "by_charge_with_fermi_level_at_valence_band_top_eV": {"+1": 0.21, "0": 0.59}}, "rev-vdW-DF2": {"program": "VASP, shifted towards our DFT code", "charge": 0, "energy_eV": 0.6}, "agreement": {"on_the_sign": "they agree", "spread_eV": 0.31, "spread_as_percent_of_the_mean_size": 52}}, "explaining_quantities": {"about": "These are for the first supercell, and the charges that came out stable, except those whose energy is only an estimate. Each functional relaxes from the last one's structure, and stops once it's predicted to gain under 8 meV more (16 in r²SCAN, after its first step), so distances may be a few hundredths of an Å off its own minimum, or still the last one's. One k-point can split bonds that should be equal, by as much as 6% for a soft centre in a narrow gap, and so a splitting of that size doesn't show a real distortion. A guest's move off its site may be false too. Orbitals are Kohn–Sham ones at the supercell's one k-point, which misses the band edges, and count from that functional's own valence-band top with no correction for the cell's charge, so they aren't transition levels. The nearest atoms needn't all be bonded.", "host_band_edges_on_r²SCAN+rVV10's_structure_with_the_mean_potentials_aligned": {"r²SCAN+rVV10": {"valence_band_top_eV": 0.0, "conduction_band_bottom_eV": 0.26}, "HSE06": {"valence_band_top_eV": -0.16, "conduction_band_bottom_eV": 0.27}}, "host_static_permittivity_in_r²SCAN_principal_values": [32.1, 232.4, 232.4], "r²SCAN+rVV10": {"moments_and_shares": "within VASP's atomic spheres", "by_charge": {"0": {"no_atom_moved_in_this_functional": true, "nearest_atoms_Å": {"Te": [2.55, 2.65, 2.7, 2.75], "Sb": [2.58, 2.6, 2.66]}, "largest_move_of_a_host_atom_Å": 0.13, "the_cell's_moment_μB": 0, "highest_filled_orbital": {"eV": -0.29, "percent_on_the_guest": 4}, "lowest_empty_orbital": {"eV": 0.35, "percent_on_the_guest": 2}}}}, "HSE06": {"moments_and_shares": "Hirshfeld's and Voronoi's, in our DFT code", "by_charge": {"+1": {"nearest_atoms_Å": {"Te": [2.79, 2.8, 2.82, 2.84, 2.84, 2.98], "Sb": [3.11, 3.37]}, "largest_move_of_a_host_atom_Å": 0.1, "the_cell's_moment_μB": 1, "moment_on_the_guest_μB": 0.94, "highest_filled_orbital": {"eV": -0.27, "percent_on_the_guest": 2}, "lowest_empty_orbital": {"eV": 0.59, "percent_on_the_guest": 2}}, "0": {"nearest_atoms_Å": {"Te": [2.56, 2.65, 2.7, 2.73], "Sb": [2.58, 2.61, 2.65]}, "largest_move_of_a_host_atom_Å": 0.12, "the_cell's_moment_μB": 0, "highest_filled_orbital": {"eV": -0.28, "percent_on_the_guest": 2}, "lowest_empty_orbital": {"eV": 0.61, "percent_on_the_guest": 1}}}}, "DD-RSH-CAM": {"moments_and_shares": "Hirshfeld's and Voronoi's, in our DFT code", "by_charge": {"+2": {"is_settled": false, "nearest_atoms_Å": {"Te": [2.85, 2.86, 2.87, 2.87, 2.88, 2.88], "Sb": [3.34, 3.35]}, "largest_move_of_a_host_atom_Å": 0.17, "the_cell's_moment_μB": 2, "moment_on_the_guest_μB": 1.79, "highest_filled_orbital": {"eV": -0.31, "percent_on_the_guest": 1}, "lowest_empty_orbital": {"eV": 0.38, "percent_on_the_guest": 4}}}}}, "structure": {"host": {"relaxed_in": "r²SCAN+rVV10", "relaxed_by": "our DFT code", "cell": {"a": 4.286, "c": 30.922}, "sites": [["Sb", "6c", 0, 0, 0.3973], ["Te", "3a", 0, 0, 0], ["Te", "6c", 0, 0, 0.2145]], "starting_structure": "a measured one from the Crystallography Open Database"}, "defect_in_r²SCAN+rVV10": {"supercell_vectors_Å": [[10.716, -3.712, 0.0], [-4.286, 2.475, -10.307], [0.0, 14.849, 0.0]], "the_16_nearest_atoms_from_the_guest_by_charge_Å": {"0": [["Te", 0.01, 0.1, -2.55], ["Sb", -2.2, -1.23, -0.55], ["Sb", 2.22, -1.26, -0.54], ["Te", -0.04, -2.33, 1.27], ["Sb", 0.0, 2.61, -0.5], ["Te", 2.04, 1.28, 1.24], ["Te", -2.1, 1.26, 1.24], ["Te", -0.01, 0.04, 4.16], ["Sb", -0.03, -4.86, -0.49], ["Te", 2.12, -3.67, -2.49], ["Te", -2.18, -3.69, -2.48], ["Sb", -4.26, 2.51, -0.49], ["Sb", 4.26, 2.51, -0.5], ["Te", 4.31, 0.07, -2.47], ["Te", -4.32, 0.08, -2.49], ["Te", 2.15, 3.79, -2.47]]}}}, "notes": {"on all the methods": ["Charges from +4 to 0 were calculated, in a supercell of 50 atoms whose images lie 11.3 Å apart. There, at one mean-value k-point, away from Γ, VASP relaxed 80 defect structures with PBEsol, and then, with r²SCAN+rVV10, the best at each charge that the defect held. A relaxation stops, often at its first step in the second functional, once it is predicted to gain under 4 meV more in the first or 8 meV in the second (16 after its first step), and that gain is counted. One that runs out of steps may have up to 50 meV left. The size correction (after Kumagai and Oba) uses a static permittivity of 32 to over 200 by axis. Across a direct gap of only 0.29 eV that permittivity may be too large, and so the correction too small. It may also be unconverged. Of the structures in PBEsol, 36 began from random places, at charges of +2, +1 and 0, and 19 of these came to no usable end. Where PBEsol left other forms near the best there, the lowest few were relaxed in r²SCAN+rVV10 too. Last, eight in PBEsol began from the best structure of a nearby charge. That stage, with its finds carried to nearby charges, lowered the first supercell's own state by 0.13 eV at +1. Since the first supercell's size can decide between close structures, one more of them, at a charge of 0, was relaxed in r²SCAN+rVV10 in a larger one too. No clearly lower state came of that. Afterwards the best structure was relaxed again in r²SCAN+rVV10 with another net moment: 1 μB at +3. Such starting structures were picked by the spins that the search, a hybrid or a second code had found in a first pass, by close d orbitals, or by the next charge's new spin. That gave a lower state, in the first supercell by 0.13 eV at +3 (from 3 to 1 μB). With 1 μB at +3 it came to no usable end.", "Only its likeliest places and some random ones were calculated, so a lower one may have been missed.", "A guest that takes a host atom's site, and leaves that atom between the others, can count as this defect too, but the search often misses such forms. The values aren't compared with those of the two as separate defects, which may cost less.", "Only the nearest neighbours are listed, so longer bonds may be left out.", "Every value leaves out spin–orbit coupling, which in r²SCAN+rVV10 narrows the host's gap by 0.16 eV (59%).", "The host was relaxed with its symmetry kept. On a coarser k-mesh that both codes took, VASP's gap with the supercell's PAW files differs from our DFT code's in HSE06 by −0.080 eV (−18.4%), and in DD-RSH-CAM by −0.078 eV (−27.9%). The conduction-band bottom is set by our DFT code's gap, so depths below it from VASP's cells would change by as much against VASP's own.", "DD-RSH-CAM's share of exact exchange comes from the electronic permittivity in r²SCAN, and wasn't made self-consistent. Fitted to the screening in the random-phase approximation on r²SCAN's bands, its inverse range is 1.18 Å⁻¹.", "Spin–orbit coupling closes the host's gap in r²SCAN, or nearly does, and may invert its bands, so that gap's change may understate how far the edges move.", "The search can still miss a lower structure. In 91 settled defects of a random sample, twelve further random starting structures at each charge that they held lowered the least energy at some Fermi level by over 0.1 eV in 11, in r²SCAN's first supercell. The median of those falls was 0.4 eV (17% of the gap), and the largest 1.9 eV. Counting unstable charges too, 27 of 424 states fell by over 0.1 eV. This record's values include no such further random structures.", "At a charge of +1, the stage with random starts replaced the search's earlier state, for a gain of under 0.5 eV. That earlier state didn't go on to any larger supercell or hybrid, where it could be the lower. ", "To scale any error here, 0.1 eV is 23% of this crystal's gap in HSE06. The tests and other runs of ours that the methods' notes cite mostly used earlier builds of the programs."], "on r²SCAN+rVV10": ["Aligned by the mean electrostatic potential, HSE06's valence-band top lies 0.16 eV below r²SCAN+rVV10's, and its conduction-band bottom 0.02 eV above r²SCAN+rVV10's, whose gap is 0.26 eV with the supercell's settings. Unless it is said below, a deep level stays put while those edges move, so its depth changes by that edge's shift.", "With r²SCAN+rVV10, VASP also relaxed the states that are stable or nearly so in a larger supercell, of 95 atoms whose images lie 14.9 Å apart, and corrected them likewise. That changed their energies by +0.07 eV at +2, +0.13 eV at +1 and +0.04 eV at 0. In that cell they and the perfect crystal were last relaxed with four k-points in place of one, which by itself changed their energies by up to 0.05 eV, except that a state with a trapped or a widely spread carrier kept one, and takes that change from a state without it. The results include those changes, while the structures are the first cell's. Any other charge takes the change of the nearest one that was repeated. Counting from the valence-band top, the first cell alone gave no level in the gap.", "The defect is neutral at every Fermi level, with no level in the gap. No positive state was found to be stable in the gap (though the crossing (+1/0) lies only 0.14 eV inside the valence band).", "At a charge of 0, it has 4 Te at 2.55 to 2.75 Å and 3 Sb at 2.58 to 2.66 Å.", "From its element at 0 K, whatever else that would form, it costs 0.50 eV less.", "Where Ni has a partly filled d or f shell, its levels are less sure, since r²SCAN misplaces such a shell. No run was made at a negative charge, since the search stops where PBEsol shows no level of the defect's own for more electrons, so such a state isn't ruled out.", "These numbers aren't settled, and are only for information. With the Fermi level at the valence-band top, the formation energy came out at 1.52 eV at a charge of +2.", "With the Fermi level at the valence-band top, the formation energy is 2.35 eV at a charge of +4. By these runs that charge is never stable, and in a larger cell the defect may not keep it.", "At a charge of +3, where it isn't stable, the last carriers may be the band's own, which only so small a cell holds near the defect.", "The chemical potentials rest on energies at 0 K in r²SCAN+rVV10, by our DFT code, of the elements, the host and any competing phases, each relaxed within its symmetry and searched for lower magnetic states in small cells. Those phases were picked from lists of known and predicted crystals by earlier calculations and learned potentials' estimates, so one may have been missed. Unmeasured cells that seem to be only the host with a little of the guest weren't counted."], "on HSE06": ["Our DFT code then relaxed the perfect cell and seven of the defect's structures in HSE06, on the same lattice but without dispersion forces. The perfect cell's atoms moved by up to 0.03 Å, which gained 0.04 eV, and the defect's structures were given the same moves beforehand. The valence-band top and the gap of 0.47 eV are HSE06's by our DFT code for the crystal's own cell, whose atoms were relaxed likewise, but on a k-mesh and with its symmetry kept. That widened the gap by 0.04 eV.", "At each structure's end our DFT code searched for a lower electronic state, with the net spin free. The atoms were held in that search, so it can miss a state that is lower only once they have moved. At a charge of +4 it found a state 0.37 eV lower, with a net moment of 2.0 μB, which isn't counted, since a carrier is in a band or a wide orbital there, which gains too much by exchange with itself in so small a cell.", "With r²SCAN+rVV10, VASP also relaxed the states that are stable or nearly so in a larger supercell, of 95 atoms whose images lie 14.9 Å apart, and corrected them likewise. That changed their energies by +0.07 eV at +2, +0.13 eV at +1 and +0.04 eV at 0. In that cell they and the perfect crystal were last relaxed with four k-points in place of one, which by itself changed their energies by up to 0.05 eV, except that a state with a trapped or a widely spread carrier kept one, and takes that change from a state without it. HSE06 wasn't run in that cell, and its energies at those charges are given the same changes. Any other charge takes the change of the nearest one that was repeated.", "As the Fermi level rises through the gap, the defect's charge goes from +1 to 0. (+1/0) lies 0.39 eV above the valence-band top and 0.09 eV below the conduction-band bottom. No negative state was found to be stable in the gap.", "Counting from the valence-band top, the study from r²SCAN+rVV10's energies, in HSE06's gap of 0.43 eV on r²SCAN's structure, has no level in the gap.", "At a charge of +1, with one unpaired electron and 89% of the atoms' spin on one Ni, it has 6 Te at 2.79 to 2.98 Å and 2 Sb at 3.11 to 3.37 Å. At a charge of 0, it has 4 Te at 2.56 to 2.73 Å and 3 Sb at 2.58 to 2.65 Å.", "At a charge of +2 it can rearrange, but the best such structure that was found misses being stable by 0.40 eV where it comes nearest: it has 3 Te at 2.39 to 2.49 Å and 1 Sb at 2.53 Å, and one Te atom has moved 0.7 Å off its site, and two Te have formed a bond of 2.90 Å.", "In HSE06 some of the charge is in a band at a charge of +3, so that state is left out.", "The defect's own relaxation in HSE06 gained 0.05 eV at +4, 0.20 eV at +2, 0.06 eV at +1 and 0.01 eV at 0.", "Where Ni has a partly filled d or f shell, its levels are less sure, since its starting structures and spins come from semilocal functionals, and a hybrid too can misplace such a shell. No run was made at a negative charge, since the search stops where PBEsol shows no level of the defect's own for more electrons, so such a state isn't ruled out."], "on DD-RSH-CAM": ["Our DFT code then relaxed the perfect cell and eight of the defect's structures in DD-RSH-CAM, on the same lattice but without dispersion forces. The perfect cell's atoms moved by up to 0.01 Å, which gained 0.00 eV, and the defect's structures were given the same moves beforehand. The valence-band top and the gap of 0.28 eV are DD-RSH-CAM's by our DFT code for the crystal's own cell, whose atoms were relaxed likewise, but on a k-mesh and with its symmetry kept. That hardly changed the gap. DD-RSH-CAM's share of exact exchange falls from 100% at short range to 3% at long range, which is the inverse of the crystal's electronic permittivity, and is half way between at 0.4 Å.", "At each structure's end our DFT code searched for a lower electronic state, with the net spin free. The atoms were held in that search, so it can miss a state that is lower only once they have moved. At a charge of 0 it found a state 0.63 eV lower, with a net moment of 0.0 μB, which isn't counted, since a carrier is in a band or a wide orbital there, which gains too much by exchange with itself in so small a cell.", "At a charge of +2 the defect was also relaxed from the structure and spin that it has in HSE06, which gave no clearly lower state that it holds tightly.", "With r²SCAN+rVV10, VASP also relaxed the states that are stable or nearly so in a larger supercell, of 95 atoms whose images lie 14.9 Å apart, and corrected them likewise. That changed their energies by +0.07 eV at +2, +0.13 eV at +1 and +0.04 eV at 0. In that cell they and the perfect crystal were last relaxed with four k-points in place of one, which by itself changed their energies by up to 0.05 eV, except that a state with a trapped or a widely spread carrier kept one, and takes that change from a state without it. DD-RSH-CAM wasn't run in that cell, and its energies at those charges are given the same changes. Any other charge takes the change of the nearest one that was repeated.", "As the Fermi level rises through the gap, the defect's charge seems to go from +2 to +1, then 0. (+2/+1) isn't settled: at a charge of +1, a further electron may well be held like the one before it, but this method can't show by how much. (+1/0) isn't settled: at a charge of +1, a further electron may well be held like the one before it, but this method can't show by how much. It isn't known whether the defect can turn negative.", "Counting from the valence-band top, the study from r²SCAN+rVV10's energies, in HSE06's gap of 0.4 eV, has no level in the gap.", "At a charge of +2, with two unpaired electrons and 89% of the atoms' spin on one Ni, it has 6 Te at 2.85 to 2.88 Å and 2 Sb at 3.35 Å.", "In DD-RSH-CAM some of the charge is in a band at a charge of +4 and +3, so those are left out.", "The defect's own relaxation in DD-RSH-CAM gained 0.24 eV at +2, 0.18 eV at +1 and 0.02 eV at 0.", "Where Ni has a partly filled d or f shell, its levels are less sure, since its starting structures and spins come from semilocal functionals, and a hybrid too can misplace such a shell.", "These further numbers aren't settled. By DD-RSH-CAM's own states, at +4, +3, +2, +1 and 0, (+2/+1) lies 0.27 eV inside the conduction band, and (+1/0) lies 1.55 eV inside the conduction band."]}, "run_times": ["HSE06 single point, with a search for lower states, in our DFT code (50 atoms): 352 s on 8 vCPUs (AMD EPYC).", "HSE06 relaxation, with a search for lower states, in our DFT code, 9 runs (50 to 51 atoms): 427 to 4,325 s each on 8 vCPUs (Intel Xeon).", "HSE06 band edges of the host in our DFT code, 2 runs (5 atoms): 14 to 17 s each on 16 vCPUs (AMD EPYC, Intel Xeon).", "HSE06 relaxation of the host's own cell in our DFT code (5 atoms): 22 s on 8 vCPUs (Intel Xeon).", "DD-RSH-CAM single point, with a search for lower states, in our DFT code (50 atoms): 689 s on 8 vCPUs (Intel Xeon).", "DD-RSH-CAM relaxation, with a search for lower states, in our DFT code, 9 runs (50 to 51 atoms): 562 to 15,468 s each on 8 vCPUs (AMD EPYC, Intel Xeon).", "DD-RSH-CAM band edges of the host in our DFT code, 2 runs (5 atoms): 16 to 19 s each on 16 vCPUs (AMD EPYC, Intel Xeon).", "DD-RSH-CAM relaxation of the host's own cell in our DFT code (5 atoms): 43 s on 8 vCPUs (Intel Xeon).", "HSE06 single point of a reference in our DFT code (1 atoms): 94 s on 8 vCPUs (AMD EPYC).", "r²SCAN+rVV10 single point, with a search for lower states, in our DFT code, 2 runs (50 to 51 atoms): 139 to 175 s each on 8 vCPUs (Intel Xeon).", "r²SCAN+rVV10 single point of a reference in our DFT code (1 atoms): 5 s on 8 vCPUs (AMD EPYC)."]}